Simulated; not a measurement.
{"formula": "Ta2Nb5Ir", "space_group": "I4/mmm", "property": "optical response and colour of a metal", "method": {"name": "r²SCAN", "program": "dft", "known_error": "In our tests on 21 metals, its reflectance near 633 nm missed the measured one by 4 percentage points in the median, but by 19 to 28 in copper, TiN and AuAl₂, and in an earlier test by 38 in VN."}, "notes": ["The spectrum is that of independent particles, without local fields or spin–orbit coupling. The free electrons' damping isn't calculated, but taken as 0.1 eV. The transitions between bands are smeared by 0.1 eV, and their lifetimes, which would smooth peaks and dips, are left out.", "A reflectance is a flat surface's at normal incidence, and the colour is that of its mirror reflection in daylight. They and ε are means over polarisations. The film is free-standing and has that mean ε, and the sunlight is AM1.5G. The sphere is far smaller than the wavelength, and a value for a range is a mean over photon energy.", "The lowest plasmon is taken as the first energy at which ε₁ rises through zero with an ε₂ under 2, or under 5 if that zero is sharp. The strongest peak of energy loss can lie far higher. Over 8 eV ε₁ often grazes zero, so the plasmon can be many eV wide, and another zero could have counted. Its energy hasn't been tested against measurement."], "values": {"unscreened_plasma_energy_of_free_electrons_eV": 6.08, "least_unscreened_plasma_energy_over_polarisations_eV": 4.98, "polarisation_of_plasmon_and_onset": "across c", "lowest_plasmon_eV": 13.93, "interband_onset_eV": null, "reflectance_percent": {"450 nm": 59, "550 nm": 62, "633 nm": 64, "650 nm": 64}, "permittivity_at_633_nm": {"ε1": -7.0, "ε2": 30}, "interband_ε2": {"0.5 eV": 73, "0.75 eV": 70, "1 eV": 51, "1.25 eV": 42, "1.5 eV": 35, "2 eV": 29, "3 eV": 18, "5 eV": 17}, "plasmonic_quality_−ε1/ε2_at_633_nm": 0.24, "colour_CIELAB": {"L*": 83, "a*": 1, "b*": 3, "C*": 4}, "sunlight_absorbed_by_an_opaque_piece_percent": 33, "daylight_through_a_10_nm_film_percent": 16, "width_of_hyperbolic_range_eV": 0.0, "absorption_of_a_small_sphere_in_water_um2_per_um3": {"400 to 700 nm": 12, "700 to 1350 nm": 3.4}, "mean_interband_ε2_from_800_to_2500_nm": 53}, "structure": {"cell": {"a": 4.595, "c": 13.155}, "sites": [["Ta", "4e", 0, 0, 0.2468], ["Nb", "2a", 0, 0, 0], ["Nb", "8g", 0, 0.5, 0.1228], ["Ir", "2b", 0, 0, 0.5]], "relaxed_in": "r²SCAN", "starting_structure": "a calculated one from the Alexandria database"}, "ground_state": {"method": "r²SCAN", "program": "dft", "energy_above_hull_meV_per_atom": 21, "magnetic_order": "none"}, "notes_on_the_results": {"notes": ["The free electrons' plasma energy is 6.08 eV (6.6 across c and 5.0 along c). The plasmon is given for light polarised across c, where the crystal conducts best. That polarisation's ε₁ first rises through zero at 3.92 eV, but with an ε₂ of 15 that is too damped to count as a plasmon. The lowest zero that is sharp, or has little loss, is the plasmon at 13.93 eV.", "Up to 8 eV, the mean ε₂ of the transitions between bands has a local peak of 19 at 4.7 eV. For light polarised across c, the ε₂ of the transitions between bands is already over 1 at 0.3 eV, the lowest energy that is looked at, so no onset is given. A clear window, in which it stays under 1 just above the plasmon, is looked for only where the plasmon lies under 5 eV.", "At 633 nm, depending on the polarisation, it reflects 63% across c and 66% along c, a contrast of 2 points by the unrounded values.", "The absorption of a small sphere of it in water has no strong, clear peak between 0.5 and 5 eV, but rises to 32 μm² per μm³ by 5 eV. The sphere's plasmon needs ε₁ near −3.5 and a small ε₂.", "From 3.93 eV to 4.12 eV, ε₁ is negative for one polarisation and positive for another, and that is the widest of several such stretches. But to count as hyperbolic it has to be larger in size than ε₂ in both, and no such range is 0.05 eV wide. Within that stretch it comes nearest at 4.00 eV, where ε is 0.33 + 15i across c and −0.68 + 14i along c."]}, "run_times": {"this_property": ["r²SCAN single point with independent-particle optics (8 atoms, 512 k-points, 82 empty bands, k·p interpolation between the k-points): 18 min on 4 vCPUs (AMD EPYC)."]}}